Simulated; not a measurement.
{"formula": "Rb3B6O10Cl", "space_group": "R3m", "property": "spin–orbit splittings at the band edges", "method": {"name": "r²SCAN with spin–orbit coupling", "program": "dft", "known_error": "In our tests on 11 semiconductors with no atom heavier than tellurium, r²SCAN's split-off energies were typically 5% under the measured ones (in Carrier and Wei, arXiv:cond-mat/0403409), while its gaps are usually too narrow, and its spin splittings have had only one test against measurement (Sakano et al., arXiv:1205.3005)."}, "notes": ["The bands, and so the gap, were made self-consistent with spin–orbit coupling, with no atom moved.", "Coordinates of k are in the reciprocal axes of the conventional cell.", "The remaining notes are on the crystal's structure and ground state.", "The gap in r²SCAN is typically 20 to 30% too narrow, by our tests."], "values": {"r²SCAN_gap_without_the_coupling_eV": 6.04, "r²SCAN_gap_with_the_coupling_eV": 6.01, "valence_top_at": "near k = (0.08, 0.08, 0)", "conduction_bottom_at": "Γ", "valence_spin_splitting_meV": 16, "valence_spin_splitting_coefficient_α_eV_Å": 0.13, "conduction_spin_splitting_meV": 0, "conduction_spin_splitting_coefficient_α_eV_Å": "under 0.05"}, "structure": {"cell": {"a": 10.257, "c": 9.06}, "sites": [["Rb", "9b", 0.156, 0.844, 0], ["B", "9b", 0.1474, 0.8526, 0.5588], ["B", "9b", 0.2461, 0.7539, 0.3442], ["O", "3a", 0, 0, 0.6798], ["O", "9b", 0.2176, 0.7824, 0.4947], ["O", "18c", 0.1045, 0.4373, 0.2643], ["Cl", "3a", 0, 0, 0.2115]], "relaxed_in": "r²SCAN", "starting_structure": "a guess, made by putting other elements into another crystal's structure, and relaxing or resizing it with learned potentials"}, "ground_state": {"method": "r²SCAN", "program": "dft", "energy_above_hull_meV_per_atom": 4, "magnetic_order": "none"}, "notes_on_the_results": {"notes": ["Without the coupling, neither edge is a threefold level that lies clear of the other bands, so no split-off energy is given.", "Spins at the valence edge: the band's two branches lie 16 meV apart. The edge lies 0.102 Å⁻¹ from Γ, where time reversal makes them meet, and 6.9 meV higher than the band there. Near Γ they part by 2αk, with a linear coefficient α of 0.13 eV Å across [0 0 1] and next to nothing along it. The spins circle round the point at right angles to k, in Rashba's pattern. Their component along any one axis makes up at most 50% of their squared length, with each direction of k weighted by its splitting squared. Rashba's pattern makes up 100% of the spins' squared length, with the same weights.", "Spins at the conduction edge: the band's two branches lie within 1 meV of each other. Near Γ they have no splitting that is linear in k, or one with a coefficient under 0.05 eV Å."]}, "run_times": {"this_property": ["r²SCAN+SOC single point with band energies (20 atoms, 54 k-points, with a search for the band edges over many further k-points): 50 s on 16 vCPUs (Intel Xeon)."]}}